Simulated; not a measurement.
{"film": "amorphous In–Ga–Zn oxide (In:Ga:Zn = 2:3:1)", "defect": "an oxygen vacancy", "method": "Plane-wave PAW DFT in VASP 6.6.1, with the potentials In_d, Ga_d_GW, Zn, O and H, at 450 eV, in a periodic amorphous cell of about 72 metal atoms, made self-consistent at the one k-point (¼, ¼, ¼). Each run begins with a rough one in PBEsol, which in a charged cell gives a BRMIX warning, as it starts from neutral atoms. Every run is a single point at a structure that r²SCAN relaxed in our DFT code, in a cell that a learned potential had quenched. A defect's structure is a minimum from a search about one site. It needn't be the lowest there, nor its charge the stable one. The cell has one defect for about 100 O, and a uniform background cancels any charge. Its O are matched to the perfect film's by the least movement, which also names any vacant site, and a distance from the defect is from the nearest of that site and its H. r²SCAN and LAK are meta-GGAs, and HSE06 is a screened hybrid. A quadrupole coupling, as NMR sees it, is C_Q = eQV_zz/h, where V_zz is the largest principal value in size of the electric field gradient at the nucleus, with the atoms at rest and no spin. η is that tensor's asymmetry, from 0 to 1, and near 1 the sign of C_Q means little. Q is 2.85783 for ²H, −25.58 for ¹⁷O, 772 for ¹¹⁵In, 107 for ⁷¹Ga and 122 for ⁶⁷Zn, in mb (Pyykkö, Mol. Phys. 116, 1328, 2018), the last good to 8%. The cores are frozen, so their polarisation is left out. The atoms described are any H, any hydroxyl's O, the nearest metal to any H on metal and, where electrons are trapped, the nearby metal or pair of metals whose spheres gain most s electrons in r²SCAN. Beside an H, those must also match the metals that hold the electrons in our DFT code. If that leaves no O or no metal, the most changed one is added, which is that within 4 Å whose 1s level the defect moves most, up or down. In, Ga and Zn count as bonded to O within 2.65, 2.35 and 2.5 Å, and to H within 2.45, 2.2 and 2.25, and H to O within 1.3.", "film's_making": "The film is modelled by 8 cubic, periodic and stoichiometric cells of 174 atoms, with no surface and no hydrogen of their own. A learned potential cooled each from a melt, at 10 K/ps from 1,900 to 700 K, at no pressure. r²SCAN relaxed the cells to zero pressure, though a cube keeps a shear stress of about 1 GPa, and aged them: it put a vacancy (neutral, and +2) or a proton at each O, or a hydride beside each metal atom, relaxed, undid that and relaxed again, and kept any form that was over 0.04 eV lower with no O–O or metal–metal bond. A wider search can still find lower ones. A sputtered or ALD film isn't made so, and its structure may differ.", "known_errors": "Against PySCF's r²SCAN with all electrons in 11 small molecules, the gradients at In, Ga and Zn were on average 10 to 12% too small with the usual potentials, and 2 to 4% with semicore ones, which free the next s and p shells. With either they were about 4% too small at O, and 3% too large at H. In four cells of amorphous InGaZnO₄, semicore potentials raised In's by 10%, Ga's by 9% and Zn's by 4%. No value here is corrected for that. In five defects' cells with the usual potentials, a cutoff of 600 eV or four k-points moved an element's in r²SCAN by under 1% on average. No larger cell was tried, and no second code has repeated a film.", "lab_check": "Against seven measured couplings of Zn, Ga and O in crystalline oxides and hydroxides, r²SCAN's median miss was 20%, which misses our bar of 15%, LAK's 20% and HSE06's 18%. r²SCAN's were 20 to 26% too small at three Ga, 43% at the one Zn, and up to 17% too large at three O. With semicore potentials, which we tried afterwards, its median miss was 18%. We found none at In or H, or in a film.", "series": "Quadrupole couplings: oxygen vacancies in amorphous In–Ga–Zn oxide (In:Ga:Zn = 2:3:1)", "cell": {"name": "cell 2, site 132", "atoms_with_no_defect": "In24 Ga36 Zn12 O102", "side_Å": 12.98, "film's_density_g/cm³": 5.81}, "charge": "0", "metals_about_the_vacant_site_in_the_perfect_film": "InGaZn", "atoms_within_4_Å_of_the_defect_or_described_below,_by_their_numbers_in_this_cell,_xyz_in_Å": "the vacant site: 0.00 0.00 0.00; Ga 56: 1.03 0.50 -0.74; O 101: 1.09 0.88 1.04; Zn 64: -0.52 0.20 1.95; In 16: -0.82 -1.39 -1.23; O 161: 2.20 -0.71 -1.66; O 159: -0.82 2.64 -1.03; O 153: -2.37 0.78 1.64; O 74: 1.95 2.03 -1.45; O 155: -0.95 -1.65 2.54; O 129: 0.30 -3.26 -0.18; O 160: -2.46 -2.19 -0.13; In 15: -2.33 2.37 0.35; Zn 71: 0.26 -2.94 1.74; Ga 58: 0.88 3.40 -0.82; O 98: 0.43 -2.41 -2.74; O 167: 0.10 1.46 3.40; O 72: -3.50 0.97 -0.82; Ga 59: 1.61 -0.99 -3.42; In 3: 1.76 2.58 2.36", "nuclei": [{"nucleus": "¹⁷O of atom 101", "is": "the most changed O within 4 Å", "neighbours_(and_how_many_O_each_metal_has)": "Ga at 1.82 Å (3 O), Zn at 1.97 Å (4 O), In at 2.26 Å (6 O)", "from_the_defect_Å": 1.74, "in_the_perfect_film": "Ga at 1.79 Å (4 O), In at 2.06 Å (6 O)", "moved_from_there_Å": 1.49, "in_the_perfect_film_in_r²SCAN": {"C_Q_MHz": -5.71, "η": 0.92}, "C_Q_MHz": {"r²SCAN": 4.4, "LAK": 4.04, "HSE06": 4.59}, "η": {"r²SCAN": 0.46, "LAK": 0.43, "HSE06": 0.49}}, {"nucleus": "¹¹⁵In of atom 16", "is": "a metal with a share of the trapped electrons", "neighbours": "O at 2.13, 2.21, 2.22 and 2.42 Å; nearest metal Ga at 2.69 Å", "from_the_defect_Å": 2.03, "in_the_perfect_film": "O at 2.07, 2.08, 2.10, 2.21 and 2.28 Å; nearest metal Ga at 3.01 Å", "moved_from_there_Å": 0.17, "s_electrons_gained_in_r²SCAN": 0.14, "in_the_perfect_film_in_r²SCAN": {"C_Q_MHz": 235, "η": 0.51}, "C_Q_MHz": {"r²SCAN": -280, "LAK": -292, "HSE06": -300}, "η": {"r²SCAN": 0.94, "LAK": 0.89, "HSE06": 0.92}}, {"nucleus": "⁷¹Ga of atom 56", "is": "a metal with a share of the trapped electrons", "neighbours": "O at 1.82, 1.91 and 1.92 Å; nearest metal In at 2.69 Å", "from_the_defect_Å": 1.37, "in_the_perfect_film": "O at 1.79, 1.88, 1.89 and 1.90 Å; nearest metal Ga at 2.97 Å", "moved_from_there_Å": 0.83, "s_electrons_gained_in_r²SCAN": 0.07, "in_the_perfect_film_in_r²SCAN": {"C_Q_MHz": 22.1, "η": 0.88}, "C_Q_MHz": {"r²SCAN": 26.4, "LAK": 26.9, "HSE06": 27.5}, "η": {"r²SCAN": 0.49, "LAK": 0.46, "HSE06": 0.49}}], "other_atoms_within_4_Å": {"columns": "the atom (and its neighbours), its distance from the defect in Å, C_Q in MHz in the perfect film in r²SCAN, the same here in r²SCAN, LAK and HSE06, and η here in r²SCAN", "rows": ["Zn 64 (4 O) 2.03 3.0 -17.7 -18.0 -18.5 0.90", "O 161 (InGa2) 2.84 6.57 6.51 6.14 6.68 0.18", "O 159 (In2Ga) 2.95 5.20 4.07 3.78 4.31 0.83", "O 153 (InGaZn, was In2GaZn) 2.98 3.66 4.77 4.56 4.89 0.50", "O 74 (Ga3) 3.17 6.08 5.09 4.77 5.27 0.31", "O 155 (InGaZn2) 3.18 -2.21 -2.74 -2.61 -2.88 0.76", "O 129 (In2GaZn) 3.27 -3.02 -3.29 -3.10 -3.35 0.39", "O 160 (In2Ga2) 3.30 2.04 1.94 1.86 1.94 0.46", "In 15 (5 O) 3.35 -216 -197 -196 -210 0.28", "Zn 71 (4 O) 3.42 22.4 25.9 26.6 26.3 0.12", "Ga 58 (4 O) 3.61 14.1 16.6 16.7 17.3 0.94", "O 98 (InGa2) 3.67 4.96 -4.66 -4.44 -4.74 0.96", "O 167 (In2GaZn) 3.70 2.94 -3.42 -3.27 -3.58 0.52", "O 72 (In2Ga) 3.72 4.22 4.64 4.21 4.93 0.86", "Ga 59 (5 O) 3.91 -6.7 -9.0 -9.1 -9.3 0.30", "In 3 (6 O) 3.92 201 -223 -221 -233 0.32"]}, "run_times": ["r²SCAN ground state, with core levels and field gradients, in VASP, 2 runs (173 to 174 atoms): 625 to 697 s each on 16 vCPUs (AMD EPYC, Intel Xeon).", "LAK ground state, with core levels and field gradients, in VASP (173 atoms): 823 s on 16 vCPUs (AMD EPYC).", "HSE06 ground state, with core levels and field gradients, in VASP (173 atoms): 3,251 s on 16 vCPUs (Intel Xeon)."]}